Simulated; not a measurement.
{"formula": "InSbS4", "space_group": "P2/m", "property": "lattice thermal conductivity", "of": {"temperature_K": 600}, "method": {"name": "the phonons' Boltzmann equation with three-phonon, four-phonon and isotope scattering, and wave-like tunnelling between branches, on forces from r²SCAN+rVV10", "program": "The DFT code, phono3py 4.13 and FourPhonon 1.3, with our own scripts for the force constants", "known_error": "In our test of r²SCAN+rVV10 near 300 K on 14 crystals of layers or chains, and none of molecules, it was typically a factor of 1.4 from the measured value, and mostly too high."}, "notes": ["The crystal is taken as perfectly ordered, and any mixing of its elements on one kind of site, as in a solid solution, would usually lower the conductivity, and greatly if their masses differ widely.", "The conductivity is a mean over directions, for the perfect lattice as it is at 0 K, whether or not that survives to this temperature.", "The force constants were fitted to the forces in 244 randomly displaced supercells, with Born charges found by perturbation theory with r²SCAN.", "Across weak bonds the value is the least sure: in three layered crystals, other random supercells moved it by 11 to 24%, and the ratio of the best direction to the worst by up to 37%.", "The strongest bonds set the cubic forces' share, which says little of a loosely held atom.", "The carriers' medians are weighted by the heat that each mode carries, and that of the free path needn't be the product of the other two. These medians follow whichever modes still carry the heat, so more scattering can raise them.", "The carriers' speed along a direction is only its part that way, and the figures that name no direction are of the mean.", "Branches are counted from the lowest at each wavevector.", "The phonons' mesh has 2,057 wavevectors, and a listed mode's share of the heat is that of all its equivalent wavevectors together. The modes nearest Γ also stand for the longer waves that the mesh misses, so their shares, and those of the lowest frequencies, depend on the mesh.", "Tunnelling between branches is in the conductivity, and is left out of the shares of the heat and of the medians.", "The grains' walls are taken to scatter every phonon. The values by axis within one grain have the bulk crystal's tunnelling.", "An element's sites are numbered in the order in which the structure lists them.", "Wavevectors q are in the reciprocal axes of the conventional cell.", "The values leave out spin–orbit coupling.", "The remaining notes are on the crystal's structure and ground state.", "Without spin–orbit coupling, a narrow gap in r²SCAN+rVV10 of a compound of Sb, Te, Hg or Tl can be too wide as well as too narrow."], "caution": "Some of these results are doubtful; see the notes after them.", "values": {"conductivity_W_per_m_K": 3.7, "conductivity_by_axis_W_per_m_K": {"a": 4.8, "b": 5.4, "c": 0.93}, "isotopically_pure_conductivity_W_per_m_K": 3.7, "conductivity_in_100_nm_grains_W_per_m_K": 2.7, "conductivity_by_axis_within_one_100_nm_grain_W_per_m_K": {"a": 3.5, "b": 4.1, "c": 0.58}, "frequency_below_which_heat_is_carried_in_100_nm_grains_cm-1": {"50%": 62, "90%": 142}, "percent_of_heat_by_the_lowest_three_branches_in_100_nm_grains": 62, "lattice_thermal_diffusivity_mm2_per_s": 2.1, "isochoric_heat_capacity_MJ_per_m3_K": 1.76, "heat_carriers": {"median_free_path_nm": 26, "median_speed_km_per_s": 2.9, "median_lifetime_ps": 7.7, "percent_of_heat_capacity_that_carries_half_the_heat": 1.5}, "heat_carriers_along_the_best_direction": {"median_speed_km_per_s": 2.5, "median_lifetime_ps": 6.5, "percent_of_heat_capacity_that_carries_half_the_heat": 1.1}, "heat_carriers_along_the_worst_direction": {"median_speed_km_per_s": 1.5, "median_lifetime_ps": 30, "percent_of_heat_capacity_that_carries_half_the_heat": 0.1}, "frequency_below_which_heat_is_carried_cm-1": {"50%": 52, "90%": 122}, "percent_of_heat_by_frequency_cm-1": {"0 to 20": 9, "20 to 40": 31, "40 to 60": 18, "60 to 80": 13, "80 to 100": 11, "100 to 120": 8, "120 to 140": 2, "140 to 160": 2, "160 to 180": 1, "180 to 200": 1, "over 200": 4}, "percent_of_heat_by_branch": {"1": 15, "2": 21, "3": 35, "4": 14, "5": 8, "6": 3, "7 to 18": 5}, "modes_that_carry_the_most_heat": [{"branch": 3, "at": "q = (0, 1/17, 1/11)", "equivalent_wavevectors": 4, "frequency_cm-1": 30, "speed_km_per_s": 5.0, "lifetime_ps": 31, "percent_of_heat": 2.1}, {"branch": 3, "at": "q = (1/11, 0, 0)", "equivalent_wavevectors": 2, "frequency_cm-1": 25, "speed_km_per_s": 5.3, "lifetime_ps": 49, "percent_of_heat": 1.9}, {"branch": 3, "at": "q = (0, 1/17, 0)", "equivalent_wavevectors": 2, "frequency_cm-1": 29, "speed_km_per_s": 5.3, "lifetime_ps": 37, "percent_of_heat": 1.8}, {"branch": 3, "at": "q = (1/11, 0, −1/11)", "equivalent_wavevectors": 2, "frequency_cm-1": 27, "speed_km_per_s": 4.9, "lifetime_ps": 50, "percent_of_heat": 1.6}, {"branch": 3, "at": "q = (1/11, 1/17, 0)", "equivalent_wavevectors": 4, "frequency_cm-1": 38, "speed_km_per_s": 5.2, "lifetime_ps": 20, "percent_of_heat": 1.5}, {"branch": 3, "at": "q = (1/11, 1/17, 1/11)", "equivalent_wavevectors": 4, "frequency_cm-1": 39, "speed_km_per_s": 5.0, "lifetime_ps": 23, "percent_of_heat": 1.4}, {"branch": 3, "at": "q = (0, 0, 1/11)", "equivalent_wavevectors": 2, "frequency_cm-1": 14, "speed_km_per_s": 2.6, "lifetime_ps": 130, "percent_of_heat": 1.4}, {"branch": 3, "at": "q = (1/11, 0, 1/11)", "equivalent_wavevectors": 2, "frequency_cm-1": 27, "speed_km_per_s": 4.9, "lifetime_ps": 32, "percent_of_heat": 1.1}], "heat_capacity_weighted_anharmonic_linewidth_percent_of_frequency": 4.7, "cubic_forces_at_classical_thermal_displacements_percent_of_harmonic": 23, "four_phonon_percent_of_heat_carrying_phonons_scattering": 9, "tunnelling_percent_of_conductivity": 5}, "structure": {"cell": {"a": 6.381, "b": 3.666, "c": 5.909, "beta": 89.8}, "sites": [["In", "1a", 0, 0, 0], ["Sb", "1e", 0.5, 0.5, 0], ["S", "2m", 0.3423, 0, 0.251], ["S", "2n", 0.1817, 0.5, 0.7544]], "relaxed_in": "r²SCAN+rVV10", "starting_structure": "a calculated one from the Alexandria database"}, "ground_state": {"method": "r²SCAN+rVV10", "program": "dft", "energy_above_hull_meV_per_atom": 66, "magnetic_order": "none"}, "notes_on_the_results": {"notes": ["The conductivity would be 11% higher without four-phonon scattering, and 5% lower in the relaxation-time approximation.", "Our own correction for the longest sound waves, which phono3py's mesh samples poorly, gives 8% of the conductivity.", "Tunnelling isn't calculated again for the mean values without four-phonon scattering, with one isotope of each element and in grains, but is held at 0.18 W/(m K).", "By the fitted force constants, the lowest optical mode at Γ is 73 cm⁻¹, moving the atoms mostly along c, with 50% of its kinetic energy on In, 36% on Sb and 13% on S; and the lowest mode of the waves that double the cell, at q = (0, 0, 1/2), is 27 cm⁻¹, moving the atoms mostly along a, with 35% of its kinetic energy on Sb, 33% on In and 32% on S (16% on S1 and 16% on S2). Under 40 cm⁻¹ the fit can be off by tens of cm⁻¹, and can hide a weak instability.", "At 600 K its phonons are strongly damped. Heat then also shifts their frequencies, which is left out, and can change the value by a third or more.", "A separate calculation of its harmonic spectrum, by frozen waves, found no imaginary mode at its own wavevectors."]}, "run_times": {"this_property": ["Drawing of randomly displaced supercells: 1 s on 4 vCPUs (AMD EPYC).", "r²SCAN+rVV10 single point, 150 runs: from 10 s (18 atoms, 18 k-points) to 23 s (30 atoms, 2×2×2 k-mesh) on 4 vCPUs (AMD EPYC), summing to 39 min.", "r²SCAN+rVV10 single point, 98 runs: from 6 s (24 atoms, 18 k-points) to 16 s (30 atoms, 3×3×3 k-mesh) on 16 vCPUs (AMD EPYC), summing to 16 min.", "r²SCAN DFPT permittivity and Born charges with their ground state (6 atoms, 168 k-points, further k-points of its own for the field's response): 3.1 min on 4 vCPUs (Intel Xeon).", "phono3py and FourPhonon, phonon Boltzmann transport with three-phonon scattering and randomly sampled four-phonon processes, after a fit of force constants to given forces (6 atoms, 2,057 three-phonon q-points): 6.3 min on 16 vCPUs (AMD EPYC).", "Together these used 8.7 vCPU-hours."]}}